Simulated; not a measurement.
{"formula": "ScPO4", "space_group": "I4_1/amd", "property": "point defect", "of": {"defect": "Al on Sc's site"}, "method": {"name": "r²SCAN supercell at one k-point, searched from several starting structures in PBEsol, relaxed in VASP, given its energies by single points in our DFT code, corrected for its size, and set against HSE06's band edges", "program": "VASP 6.6.1 for the supercells' structures, with our DFT code for their energies, our DFT code for the band edges and the permittivity, and pydefect 0.10.1 for the correction", "known_error": "This sort of defect wasn't checked systematically, but donors' levels deeper than 0.1 eV were 0.4 eV from measured ones on average, and anion vacancies' 0.6 eV, and localised holes were up to 0.8 eV too deep; formation energies were 0.5 eV off for Schottky and Frenkel pairs, nearly all in halides, and a like calculation of neutral oxygen vacancies was 0.8 eV off. All those tests but the oxygen vacancies' had VASP's energies for the supercells, and not our DFT code's. The cells weren't relaxed again in our DFT code, which would usually change the energies only slightly. A capture's relaxation and emission peak are more sensitive to that."}, "notes": ["Charges from +4 to −2 were calculated, in a supercell of 96 atoms whose images lie 11.0 Å apart. There, at one mean-value k-point, away from Γ, VASP relaxed 23 defect structures with PBEsol, and then, with r²SCAN, the best at each charge that the defect held. A relaxation stops, often at its first step in the second functional, once it is predicted to gain under 4 meV more in the first or 8 meV in the second, and that gain is counted. One that runs out of steps may have up to 50 meV left. The size correction (after Kumagai and Oba) uses a static permittivity of 10.2 to 12.7 by axis.", "O₂ is taken as no richer than at 1000 K and 1 bar, and all else is at 0 K.", "An electron that might trap itself beside it wasn't sought. Only the nearest neighbours are listed, so longer bonds may be left out. HSE06 often makes so wide a gap too narrow, by a few tenths of an eV or, in the widest, by over 2 eV, so levels may lie further from one edge or both than is given, and one just inside the true gap may be missed. The edges' error also passes into the formation energies of charged states, and of those with a shallow or localised carrier.", "The remaining notes are on the crystal's structure and ground state.", "The gap in r²SCAN is typically 20 to 30% too narrow, by our tests."], "caution": "Some of these results are doubtful; see the notes after them.", "values": {"host_band_gap_eV": 6.7, "stable_charges": [1, 0], "further_charges_may_be_stable": true, "transition_levels": [{"charges": "+1/0", "above_valence_band_eV": 0.78, "below_conduction_band_eV": 5.92, "kind": "hole localised at the defect"}], "formation_energy_with_fermi_level_at_valence_band_top_eV": {"+2": null, "+1": 1.21, "0": 1.98}, "formation_energy_with_fermi_level_in_mid_gap_eV": 1.98, "growth_for_these_energies": {"favours_the_defect": "most", "chemical_potentials_from_elements_at_0_K_eV": {"Al": -2.94, "Sc": -4.76}, "in_equilibrium_with": ["solid AlPO₄ from the Materials Project"]}, "unpaired_electrons": {"+1": 1, "0": 0}, "capture_of_a_carrier": {"charge_before": 1, "captures": "electron", "zero_phonon_line_eV": 5.92, "relaxation_energy_eV": 1.2, "mean_phonon_energy_meV": 82, "huang_rhys_factor": 14.6, "classical_barrier_to_nonradiative_capture_eV": 4.63, "emission_peak_if_radiative_eV": 4.72, "emission_width_at_300_K_eV": 0.77}}, "structure": {"origin_choice": 2, "cell": {"a": 6.591, "c": 5.793}, "sites": [["Sc", "4a", 0, 0.75, 0.125], ["P", "4b", 0, 0.25, 0.375], ["O", "16h", 0, 0.0698, 0.2065]], "relaxed_in": "r²SCAN", "starting_structure": "a measured one from the Crystallography Open Database"}, "ground_state": {"method": "r²SCAN", "program": "our DFT code", "energy_above_hull_meV_per_atom": 0, "magnetic_order": "none"}, "notes_on_the_results": {"notes": ["Aligned by the mean electrostatic potential, HSE06's valence-band top lies 0.81 eV below r²SCAN's, and its conduction-band bottom 0.65 eV above r²SCAN's, whose gap is 5.24 eV with the supercell's settings. Unless it is said below, a deep level stays put while those edges move, so its depth changes by that edge's shift.", "The formation energies and levels are from single points in our DFT code with r²SCAN, at the same k-point, on the structures that VASP relaxed: the perfect cell's and the defect's at charges of +4, +3, +2, +1 and 0, and also as the trapped hole distorts it. The elements' energies are our DFT code's too, as the chemical potentials are. The structures, the spins, the orbitals that decide which states count and the relaxation that follows a capture are VASP's. So are r²SCAN's own gap and band edges above, and the energy by which the perfect crystal traps a carrier, which therefore compares only roughly with the energies here.", "At the level (+1/0) the hole is localised on a single O (one with 1 Al, 1 P and 1 Sc neighbours). Its energy is taken from the orbital that it empties, in the distorted cell with that orbital filled, since r²SCAN would spread it out, and moves with the valence-band top from r²SCAN to HSE06.", "At a charge of 0, it has 8 O at 2.05 to 2.23 Å, where Sc had 8 O at 2.16 to 2.26 Å. At a charge of +1 the defect has the localised hole. 65% of its orbital is on one O, with 20% in all on two more O nearby. The first O's bond to P, of 1.54 Å, lengthens by 0.03 Å, its bond to Sc, of 2.15 Å, lengthens by 0.09 Å, and its bond to Al, of 2.18 Å, lengthens by 0.58 Å. The O moves 0.35 Å relative to those neighbours.", "At a charge of +2 it or the atoms near it can rearrange, but the best such structure that was found didn't come out stable: it has 7 O at 1.81 to 2.24 Å, where Sc had 8 O at 2.16 to 2.26 Å (of which 1 O is now 2.73 Å away), and lies 0.3 Å off the site, and one O atom has moved 1.2 Å off its site, and two O have formed a bond of 1.50 Å.", "At a charge of +1 the defect can capture an electron from the conduction-band bottom, which frees 5.92 eV. The atoms then move, by 2.6 amu^½ Å in mass-weighted distance, and give 1.20 eV to phonons, so the emission peaks at 4.72 eV. Of that relaxation, 0.35 eV is the correction for the cell's size, mostly for the ions' polarisation beyond it. The motion and its forces are only those within the cell. By the forces that set off that motion, the phonons' mean energy is 82 meV, and so the Huang–Rhys factor is 15. That makes the band 0.74 eV wide at half its height in the cold, and 0.77 eV at 300 K. The two states' parabolas cross 4.6 eV up, which is the classical barrier to capture without light. Any error in HSE06's gap passes into these energies. Stiff modes rule the phonons' mean energy, so the Huang–Rhys factor is a lower bound. The electron is taken from its band's edge, though by this method it first traps itself in this crystal, by 0.70 eV, which would lower the zero-phonon line by as much. In our tests in GaN, this method's emission peaks were 0.15 to 0.9 eV too low.", "A state at a charge of +3 isn't counted, since this method can't put a further, loosely held hole on the same footing as the trapped first one.", "By this method a hole also traps itself in the perfect crystal, by 0.40 eV, so no more than the rest of its depth binds it to the defect.", "At one or more charges, the potentials at the distant atoms, on which the correction for the supercell's size is aligned, disagree among themselves. So that correction is unusually uncertain there, and the values that it's likeliest to spoil aren't given.", "With two or more holes, this defect may have a lower structure than the search found, since the atoms around it can then bond or move in more ways than were tried. So the values that this is likeliest to change aren't given, and the others are for the structures that were found."]}, "run_times": {"this_property": ["Our DFT code, r²SCAN single point, 8 runs: from 6 s (12 atoms, 72 k-points) to 2.4 min (96 atoms, 1 k-point, spin-polarised, charged cell) on 4 vCPUs (Intel Xeon), summing to 7.0 min.", "Our DFT code, HSE06 single point with band energies (12 atoms, 45 k-points, bands at 3 k-points): 20 s on 16 vCPUs (AMD EPYC).", "Our DFT code, r²SCAN single point with band energies (12 atoms, 192 k-points, bands at 4 k-points): 6 s on 4 vCPUs (AMD EPYC).", "Our DFT code, r²SCAN DFPT Γ-point phonons, permittivity and Born charges with their ground state (12 atoms, 72 k-points, further k-points of its own for the field's response): 12 s on 16 vCPUs (Intel Xeon).", "pydefect, finite-size charge corrections, 30 runs: 2 to 5 s each on 4 vCPUs, summing to 89 s.", "Our DFT code, r²SCAN single point with band energies (12 atoms, 192 k-points, bands at 18 k-points): 13 s on 4 vCPUs (Intel Xeon).", "Its runs, timed or not, include those on the perfect crystal, and any on an element, but not those behind its hull of competing phases."]}}